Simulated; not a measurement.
{"property": "migration barrier of a dopant or an impurity", "host": "ZrO2", "host_structure": "monoclinic", "guest": "Ag", "defect": "interstitial Ag", "charge": 2, "unpaired_electrons": 1, "choice_of_charge": "A rough first look in r²SCAN tried the charges +2, +1 and 0. This one was taken as the lowest of those over part of the gap. It needn't be the stable one at a given Fermi level.", "definition": "The highest point of the lowest path that was found on which the guest can travel without end in at least one direction, counted from the defect's lowest form (a form is a relaxed local minimum), at a fixed charge and spin. As for diffusion in equilibrium, the path needn't pass through that form, though a guest that starts there has to get out of it first. The guest may take a host atom's site while that atom stays beside it (within 3.3 Å for the lowest form, unless the path has a lower one, and about 4.7 Å on the way, or 0.3 Å more in the larger cell). It leaves out the energy to form the defect, and any trapping at others.", "method": "Plane-wave PAW DFT in our DFT code, on the host's r²SCAN lattice, with the supercell fixed and all atoms free. Forms were relaxed from many starts and joined by climbing-image elastic bands, in r²SCAN at 420 eV, in 96 sites with one mean-value k-point. The search then went on from its low forms and hops in 240 sites with the Γ point. In all it took 131 relaxations and 80 bands in r²SCAN. r²SCAN's barrier is from single points on the deciding structures, at 520 eV with one mean-value k-point. HSE06's adds to each of those the change from r²SCAN to HSE06 in the 96-site cell, where both relaxed the forms and the bands. HSE06 had no search of its own. The number of unpaired electrons was held, and a path on which it changes could be lower. A charged cell has a uniform background, and no correction, which would nearly cancel in a barrier. There is no zero-point, thermal, spin–orbit or added dispersion term.", "known_errors": "Against measured barriers of interstitials, r²SCAN missed 13 in covalent semiconductors, mostly silicon, by 0.11 eV on average (at worst 0.75 too low); 5 of H, Li and He in TiO₂, SnO₂ and In₂O₃ by 0.42 eV on average (at worst 1.15 too low); and 10 loosely measured ones, most in nitrides, by 0.43 eV on average (at worst 1.15 too low). HSE06 did about as well. None was of a halogen or in HfO₂, ZrO₂ or Al₂O₃, and a measured barrier can include trapping or be along a harder direction. The search can miss a lower form or path. A second one, with other random starts and twice the effort, moved 3 of 97 barriers by over 0.1 eV. VASP, on the same structures, came within 0.02 eV of 18 r²SCAN barriers of closed-shell defects in hosts with a gap, on average, and 0.11 at worst.", "migration_barrier_eV": {"r2SCAN": 2.67, "HSE06": 2.62}, "r2SCAN_barrier_is_for_travel": "in all three dimensions, to within about 0.05 eV", "directions": {"about": "These are r²SCAN's as relaxed, and those by extent count from form A. Directions and planes are in the conventional cell, and stand for their equivalents, which together may span more dimensions than one path does. All but the lowest had a lighter search, and so are upper bounds.", "r2SCAN_barriers_by_extent_of_travel_eV": {"within the (1 0 0) plane": 2.67, "in all three dimensions": 2.7}}, "path": {"about": "Structures and energies here are r²SCAN's as relaxed, before the final single points, and energies count from form A. A letter stands for all of a form's copies by symmetry, and a hop may be taken either way. Up to five of the lowest forms are listed, with those on the path. Other atoms than those named may lie well off their sites.", "forms": {"A": {"r2SCAN_energy_eV": 0.0, "is": "Ag between the sites. Nearest to the guest are 4 O at 2.08 to 2.09 Å."}, "B": {"r2SCAN_energy_eV": 1.6, "is": "Ag between the sites, with a displaced Zr atom 2.8 Å from it. Nearest to the guest are 5 O at 1.99 to 2.47 Å."}, "C": {"r2SCAN_energy_eV": 1.99, "is": "Ag between the sites. Nearest to the guest are 4 O at 2.05 to 2.15 Å."}, "D": {"r2SCAN_energy_eV": 2.03, "is": "Ag 0.8 Å from a site of Zr, with a displaced Zr atom 2.5 Å from it. Nearest to the guest are 5 O at 2.05 to 2.40 Å and 1 Zr at 2.53 Å."}, "E": {"r2SCAN_energy_eV": 2.24, "is": "Ag between the sites, with a displaced Zr atom 2.6 Å from it. Nearest to the guest are 4 O at 2.02 to 2.15 Å."}, "F": {"r2SCAN_energy_eV": 2.57, "is": "Ag between the sites. Nearest to the guest are 3 O at 1.99 to 2.14 Å and 2 O at 2.40 to 2.48 Å."}}, "hops": [{"hop": 1, "between": ["A", "F"], "largest_moves": "Zr by 1.3 Å and Ag by 1.1 Å", "r2SCAN_energies_along_it_eV": [0.0, 0.1, 0.56, 1.11, 2.1, 2.67, 2.57]}, {"hop": 2, "between": ["F", "B"], "largest_moves": "Ag by 1.6 Å", "r2SCAN_energies_along_it_eV": [2.57, 2.66, 2.3, 1.74, 1.6]}, {"hop": 3, "between": ["B", "C"], "largest_moves": "Ag by 3.0 Å", "r2SCAN_energies_along_it_eV": [1.6, 1.72, 1.94, 2.03, 2.06, 2.21, 2.46, 2.67, 2.32, 1.99], "is_the_highest": true, "its_moments_or_occupations_change_on_the_way": true}, {"hop": 4, "between": ["A", "C"], "largest_moves": "Zr by 1.5 Å", "r2SCAN_energies_along_it_eV": [0.0, 0.33, 1.61, 2.16, 1.99]}], "a_sequence_of_hops_that_repeats": [1, 2, 3, 4], "at_the_highest_saddle": "Nearest to the guest are 5 O at 1.99 to 2.47 Å."}, "r2SCAN_as_relaxed_by_sites_in_the_supercell_eV": {"96": 2.75, "240": 2.67, "96, for the larger cell's form and saddle": 2.75}, "structures": {"about": "The cells are the host's r²SCAN ones. The atoms are those within 4.5 Å of the guest, in Å from it, as r²SCAN relaxed them. The saddle needn't lie beside the lowest form.", "space_group": "P2_1/c (14)", "conventional_cell_ang": [[5.154, 0.0, 0.0], [0.0, 5.226, 0.0], [-0.872, 0.0, 5.259]], "supercell_ang": [[-3.41, 10.451, -10.518], [3.41, 10.451, 10.518], [14.59, 0.0, 5.259]], "lowest_form": ["Ag 0.00 0.00 0.00", "O -0.06 -0.95 1.85", "O 0.06 0.95 -1.85", "O 0.57 -1.79 -0.91", "O -0.57 1.79 0.91", "Zr -1.95 0.22 1.73", "Zr 1.95 -0.22 -1.73", "O -2.36 -1.26 0.17", "O 2.36 1.26 -0.17", "Zr 1.30 -2.49 1.10", "Zr -1.30 2.49 -1.10", "O 2.84 -1.28 0.06", "O -2.84 1.28 -0.06", "Zr 1.27 2.87 1.12", "Zr -1.27 -2.87 -1.12", "O 1.87 1.33 2.47", "O -1.87 -1.33 -2.48", "O 0.47 3.48 -0.80", "O -0.47 -3.48 0.80", "O -0.99 0.86 3.48", "O 0.99 -0.86 -3.49", "Zr 3.49 0.22 1.50", "Zr -3.49 -0.22 -1.50", "O 2.34 -1.35 2.71", "O -2.34 1.35 -2.71", "Zr 0.80 -0.21 3.75", "Zr -0.80 0.21 -3.75", "O -2.84 -1.33 2.81", "O 2.84 1.33 -2.81", "O -3.38 1.39 2.60", "O 3.37 -1.39 -2.60"], "highest_saddle": ["Ag 0.00 0.00 0.00", "O 1.25 0.66 -1.40", "O 0.43 1.31 1.61", "O -1.38 -1.64 0.83", "O -2.10 0.79 0.72", "O 1.44 -1.99 -0.21", "O -0.90 -1.51 -1.80", "Zr -0.91 -0.12 2.43", "O -1.21 1.16 -2.22", "Zr -2.66 -0.50 -0.85", "O 0.91 -1.24 2.52", "Zr 2.83 -0.60 -0.95", "Zr 0.48 2.50 -1.73", "Zr -0.32 -3.17 -0.46", "Zr 0.14 -0.20 -3.23", "O 3.27 0.94 0.49", "O 1.44 3.21 -0.17", "O 1.91 -1.19 -2.88", "Zr 2.13 2.51 1.74", "Zr 2.15 -2.67 1.73", "O 0.46 -3.82 1.41", "O -1.54 3.76 0.78", "O 1.22 1.58 -3.66", "O 3.79 -1.59 0.73", "O -2.40 1.08 3.30", "Zr -2.94 2.51 1.70", "O -0.03 0.57 4.19", "O -3.75 -2.02 -0.16", "O -1.93 -1.65 3.47", "O 2.82 1.03 3.14", "O -1.05 3.76 -1.98", "Zr -3.02 -2.69 1.77", "O 3.77 1.04 -2.15", "O -3.28 -1.15 -2.81"]}, "warnings_in_any_run_including_those_set_aside": {"cutoff_below_recommended": "The cutoff of 420 eV is below the recommended 500 eV.", "lost_moment": "An atom or the cell lost its initial magnetic moment.", "changed_spin": "The magnetic moment of an atom or the cell changed by 0.1 Bohr magnetons between two SCF runs.", "changed_orbitals": "An atom's p, d or f electrons moved to other orbitals or atoms between two SCF runs.", "neb_electronic_states": "The barrier may be based on energies from two different electronic states.", "neb_end_point": "The first end point is at least 1.975 eV higher than another geometry on the same side of the energy maximum, so the barrier from this end point is underestimated."}, "run_times": ["a first look at one charge, with several r²SCAN relaxations side by side, in our DFT code (97 atoms): 470 s on 16 vCPUs (AMD EPYC).", "a stretch of the search, which is many r²SCAN relaxations and elastic bands, in our DFT code, 6 runs (97 to 241 atoms): 2,674 to 7,612 s each on 16 vCPUs (AMD EPYC).", "r²SCAN single point, in our DFT code, 2 runs (97 atoms): 23 to 31 s each on 16 vCPUs (AMD EPYC).", "r²SCAN single point, at the higher cutoff and on the finer mesh, in our DFT code, 5 runs (241 atoms): 153 to 436 s each on 16 vCPUs (AMD EPYC, Intel Xeon).", "relaxations in r²SCAN and then in HSE06, in our DFT code (97 atoms): 244 s on 16 vCPUs (AMD EPYC).", "elastic bands in r²SCAN and then in HSE06, with their ends' relaxations, in our DFT code, 4 runs (97 atoms): 1,012 to 1,995 s each on 16 vCPUs (AMD EPYC).", "HSE06 single point, in our DFT code (97 atoms): 134 s on 16 vCPUs (AMD EPYC)."]}